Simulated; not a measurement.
{"formula": "Ni2MnGa", "space_group": "Fm-3m", "property": "a first look at the mean thermal expansion and, from orthorhombic up, each axis's", "method": {"name": "quasi-harmonic phonons in a learned potential, starting from the crystal as relaxed in r²SCAN", "program": "the learned potential PET-OMat", "settings": {"potential": "PET-OMat"}, "in_general": "The potential, not DFT, relaxes the crystal, whose phonons are calculated with it pulled and pushed. Grüneisen's relation gives the expansion, at the volume of 0 K. A potential's phonons can change erratically with strain. Which axis expands most is often wrong. The potential gives the forces and stresses. Our own scripts relax the crystal and take its compliance and force constants by finite differences, phonopy interpolates those, and the scripts sum over the modes."}, "caution": "Some of these results are doubtful; see the notes after them.", "values": {"mean_linear_thermal_expansion_at_300_K_by_a_learned_potential_in_10⁻⁶/K": null, "mean_linear_thermal_expansion_from_300_to_1000_K_by_a_learned_potential_in_10⁻⁶/K": null, "mean_Grüneisen_parameter_at_300_K_by_a_learned_potential": null, "thermal_pressure_coefficient_at_300_K_by_a_learned_potential_in_MPa/K": null, "Reuss_bulk_modulus_at_300_K_by_a_learned_potential_in_GPa": null, "heat_capacity_at_constant_pressure_at_300_K_by_a_learned_potential_in_J/(K·mol_of_atoms)": null, "thermal_expansion_along_a_at_300_K_by_a_learned_potential_in_10⁻⁶/K": null, "thermal_expansion_along_b_at_300_K_by_a_learned_potential_in_10⁻⁶/K": null, "thermal_expansion_along_c_at_300_K_by_a_learned_potential_in_10⁻⁶/K": null}, "structure": {"cell": {"a": 5.769}, "sites": [["Ni", "8c", 0.25, 0.25, 0.25], ["Mn", "4a", 0, 0, 0], ["Ga", "4b", 0.5, 0.5, 0.5]], "relaxed_in": "r²SCAN", "starting_structure": "a calculated one from the Materials Project"}, "notes_on_the_results": {"notes": ["Thermal expansion, quasi-harmonic to first order, in the learned potential PET-OMat, which learned PBE: not settled, since on a structure that the potential relaxed and DFT didn't, the crystal's phonons, averaged over its pulls and pushes, have an imaginary mode of 19i cm⁻¹ at q = (0.31, 0.31, 0.03), which has 53% of its kinetic energy on Ni. It may be unstable, or turn so under a slight strain, but a potential can also invent such a mode. Here q is in the reciprocal axes of the conventional cell."]}, "run_times": {"this_calculation": ["The learned potential PET-OMat, relaxation (4 atoms): 11 s on 4 vCPUs (AMD EPYC).", "The learned potential PET-OMat, relaxation, and quasi-harmonic phonons in supercells (4-atom unit cell): 39 s on 4 vCPUs (AMD EPYC).", "Together these used 3.3 vCPU-minutes."]}}